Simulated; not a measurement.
{"material": "amorphous Si₅₇Al₄₃ oxynitride with 37% N", "family": "silicate glasses and oxynitrides", "design": {"base": "Al", "second": "Si", "second_percent": 57, "third": null, "third_percent": 0, "fourth": null, "fourth_percent": 0, "nitrogen": 37}, "nominal_atomic_percent": {"Al": 17.16, "N": 22.24, "O": 37.86, "Si": 22.74}, "method": "One cell of this glass, which learned potentials quenched from the melt and DFT then relaxed. One cell's values scatter about the glass's. Springs kept the hot anions from pairing. So fast a quench leaves more disorder than a real glass has, and the composition may really crystallise or unmix. VASP then calculated the cells in r²SCAN+rVV10 at one k-point, without spin. A cell counts as relaxed if no force is over 0.15 eV/Å. A learned potential proposes how the ions follow a strain or a field, and directions in which it slides are pinned. That can leave one cell's modulus a fifth too high. The moduli are Voigt's averages, an upper bound. Neighbours are counted within 1.32 times the cation's usual distance to its three nearest anions, and their means are over the cations. The mean bond length averages each kind of bond's median. The formation energy is from the elements' crystals and molecules, whose runs had their own cutoff and k-meshes, with no correction. The electrons' responses are plain r²SCAN's. The spectrum is of independent electrons on a finer mesh, with the empty bands raised by HSE06's shift. Tauc's line is fitted where α is 30,000 to 200,000 per cm, and no gap is given where it ends well below the cells' lowest transitions. The index is at 633 nm, from ε∞ in a finite field, with that spectrum's dispersion.", "check_against_measurements": {"summary": "Against measurements on dense films and bulk glasses of oxides and oxynitrides, this method's mean error, and its root-mean-square error in a change, were: density 1% low and 5% (45 cases); Young's modulus 18% low and 21% (29 cases); index 1% high and 3% (34 cases); dielectric constant κ 3% low and 37% (76 cases); Tauc gap 13% low and 23% (31 cases, and 1 with no value). Over amorphous materials of all sorts, they were 1% high and 2% for 50 bond lengths, and 1% high and 13% for 53 coordination numbers. No formation energy or thermal conductivity was compared.", "properties": {"density": {"bar": "met", "least_change_taken_as_resolved": "12%"}, "Young's modulus": {"bar": "missed, with an error in a change of 21% (23% among films), against a bar of 11% and 64% for predicting no change", "least_change_taken_as_resolved": "26%"}, "refractive index": {"bar": "missed, with an error in a change of 4.1% among films, against a bar of 3.5% and 19% for predicting no change", "least_change_taken_as_resolved": "7%"}, "dielectric constant κ": {"bar": "missed, with an error in a change of 37% (45% among films), against a bar of 15% and 90% for predicting no change", "least_change_taken_as_resolved": "57%"}, "Tauc gap": {"bar": "missed, with an error in a change of 23%, against a bar of 9% and 39% for predicting no change", "least_change_taken_as_resolved": "26%"}, "mean bond length": {"bar": "missed, with an error in a change of 2.7% among films, against a bar of 2% and 22% for predicting no change", "least_change_taken_as_resolved": "4%"}, "mean coordination number": {"bar": "missed, with an error in a change of 13% (15% among films), against a bar of 10% and 69% for predicting no change", "least_change_taken_as_resolved": "17%"}}}, "atoms_in_the_cell": {"Al": 17, "N": 23, "O": 39, "Si": 24}, "density_g_per_cm3": 2.908, "youngs_modulus_gpa": 160.481, "mean_coordination": 4.146, "mean_bond_length_angstrom": 1.752, "formation_energy_ev_per_atom": -2.275, "static_dielectric_constant": 7.734, "refractive_index": 1.78, "tauc_gap_ev": 4.577, "bulk_modulus_gpa": 117.719, "shear_modulus_gpa": 63.043, "electronic_dielectric_constant": 3.099, "hse06_gap_between_levels_at_gamma_ev": 3.79, "failures": [], "structure_from_the_learned_potential": {"cubic_cell_side_angstrom": 10.623, "positions_angstrom": {"Al": [[5.334, 5.117, 7.462], [1.089, 6.917, 5.443], [5.066, 6.207, 9.787], [0.402, 2.307, 0.8], [5.32, 2.394, 8.958], [4.014, 0.573, 4.237], [9.48, 9.16, 9.287], [8.974, 3.979, 6.859], [1.512, 6.009, 0.269], [6.036, 7.193, 4.818], [2.378, 6.223, 7.948], [1.226, 9.777, 3.902], [8.403, 8.755, 4.978], [6.059, 6.729, 1.739], [1.074, 2.587, 7.201], [0.421, 5.11, 2.542], [5.885, 10.01, 6.488]], "N": [[0.201, 0.79, 3.703], [4.249, 3.153, 10.248], [6.662, 0.984, 6.955], [2.257, 10.008, 8.346], [8.944, 4.426, 5.029], [8.701, 0.047, 8.539], [6.54, 2.713, 1.611], [8.223, 2.011, 3.669], [1.225, 2.979, 5.411], [1.18, 3.205, 2.585], [5.402, 3.324, 7.389], [4.022, 5.9, 8.386], [10.546, 6.572, 1.19], [1.698, 1.253, 10.536], [9.271, 4.519, 2.246], [9.057, 10.375, 5.606], [4.352, 0.682, 6.062], [0.402, 9.189, 10.382], [3.308, 4.581, 4.213], [4.161, 1.021, 8.98], [9.056, 5.193, 9.812], [8.535, 5.748, 7.123], [5.767, 3.079, 4.611]], "O": [[1.386, 9.801, 5.677], [6.971, 1.83, 9.711], [9.244, 1.928, 0.688], [2.816, 1.68, 3.737], [3.795, 7.711, 2.209], [8.864, 8.766, 1.036], [0.454, 8.951, 2.557], [4.509, 7.973, 4.742], [5.63, 0.71, 3.492], [3.058, 9.832, 3.554], [0.157, 1.166, 7.191], [0.819, 5.449, 4.243], [2.26, 2.875, 8.396], [8.354, 2.728, 7.77], [7.815, 6.967, 4.549], [5.357, 5.245, 0.716], [6.544, 8.363, 2.423], [8.43, 9.829, 3.377], [6.542, 5.852, 8.775], [7.288, 0.157, 1.166], [1.722, 7.648, 7.036], [2.178, 5.282, 1.77], [0.579, 3.883, 10.574], [6.75, 8.74, 5.65], [1.946, 7.747, 4.194], [9.961, 7.341, 5.391], [10.409, 9.196, 7.625], [5.508, 5.634, 5.746], [5.211, 7.673, 0.192], [4.176, 3.405, 2.215], [10.546, 3.902, 7.782], [2.742, 7.121, 10.491], [1.846, 5.446, 6.407], [1.068, 5.803, 9.135], [4.827, 9.286, 7.658], [8.488, 7.758, 9.044], [5.694, 5.82, 3.37], [7.643, 6.362, 1.125], [3.105, 9.607, 0.359]], "Si": [[10.555, 4.593, 9.263], [1.88, 4.48, 5.12], [7.665, 9.402, 1.938], [8.829, 6.104, 5.504], [3.693, 8.148, 0.636], [7.638, 1.681, 0.671], [1.808, 10.181, 10.09], [1.277, 2.07, 3.943], [5.535, 2.111, 6.241], [9.014, 5.638, 0.904], [10.475, 8.404, 1.198], [9.692, 0.024, 7.133], [2.768, 3.997, 2.642], [3.826, 10.548, 7.797], [3.386, 8.228, 3.685], [7.716, 1.346, 8.221], [5.046, 4.672, 4.424], [9.194, 0.588, 4.124], [2.978, 2.09, 9.634], [6.43, 2.101, 3.305], [5.139, 3.609, 0.94], [1.374, 9.23, 7.163], [8.781, 3.646, 3.568], [8.156, 6.237, 8.709]]}}, "structure_relaxed_by_dft": {"cubic_cell_side_angstrom": 10.588, "positions_angstrom": {"Al": [[5.314, 5.097, 7.431], [1.079, 6.897, 5.429], [5.041, 6.202, 9.743], [0.413, 2.324, 0.818], [5.294, 2.409, 8.952], [4.0, 0.557, 4.222], [9.434, 9.129, 9.284], [8.933, 3.962, 6.834], [1.51, 5.97, 0.265], [6.039, 7.157, 4.793], [2.359, 6.21, 7.921], [1.216, 9.739, 3.887], [8.417, 8.698, 4.96], [6.026, 6.714, 1.729], [1.061, 2.575, 7.181], [0.414, 5.108, 2.528], [5.879, 9.945, 6.459]], "N": [[0.205, 0.775, 3.666], [4.21, 3.154, 10.24], [6.656, 0.969, 6.897], [2.254, 9.98, 8.325], [8.911, 4.388, 5.008], [8.659, 0.043, 8.524], [6.525, 2.719, 1.614], [8.19, 1.983, 3.642], [1.2, 2.956, 5.391], [1.174, 3.195, 2.567], [5.376, 3.306, 7.368], [4.005, 5.886, 8.343], [10.508, 6.546, 1.183], [1.684, 1.261, 10.509], [9.241, 4.498, 2.226], [9.043, 10.329, 5.583], [4.323, 0.661, 6.053], [0.411, 9.158, 10.351], [3.282, 4.578, 4.218], [4.144, 1.035, 8.947], [9.015, 5.164, 9.772], [8.507, 5.737, 7.087], [5.741, 3.059, 4.597]], "O": [[1.389, 9.761, 5.653], [6.935, 1.838, 9.681], [9.226, 1.937, 0.681], [2.822, 1.686, 3.726], [3.815, 7.682, 2.197], [8.839, 8.749, 1.004], [0.444, 8.886, 2.567], [4.543, 8.003, 4.719], [5.615, 0.682, 3.486], [3.039, 9.801, 3.523], [0.153, 1.152, 7.198], [0.789, 5.437, 4.236], [2.247, 2.883, 8.371], [8.314, 2.724, 7.76], [7.807, 6.918, 4.473], [5.334, 5.248, 0.704], [6.512, 8.343, 2.404], [8.411, 9.778, 3.36], [6.513, 5.822, 8.74], [7.263, 0.168, 1.16], [1.724, 7.626, 7.011], [2.177, 5.278, 1.773], [0.598, 3.904, 10.551], [6.779, 8.662, 5.671], [1.977, 7.691, 4.19], [9.92, 7.341, 5.376], [10.373, 9.155, 7.616], [5.5, 5.613, 5.72], [5.206, 7.674, 0.164], [4.186, 3.429, 2.241], [10.506, 3.887, 7.752], [2.728, 7.104, 10.468], [1.804, 5.422, 6.403], [1.05, 5.804, 9.096], [4.833, 9.252, 7.659], [8.447, 7.731, 9.028], [5.662, 5.803, 3.347], [7.609, 6.343, 1.121], [3.105, 9.599, 0.37]], "Si": [[10.518, 4.582, 9.226], [1.852, 4.462, 5.117], [7.641, 9.372, 1.922], [8.801, 6.07, 5.466], [3.692, 8.137, 0.626], [7.621, 1.692, 0.67], [1.802, 10.159, 10.064], [1.274, 2.056, 3.92], [5.514, 2.096, 6.219], [8.975, 5.614, 0.895], [10.448, 8.361, 1.189], [9.65, 0.013, 7.119], [2.754, 3.988, 2.644], [3.823, 10.515, 7.773], [3.397, 8.204, 3.671], [7.678, 1.335, 8.188], [5.02, 4.651, 4.401], [9.166, 0.574, 4.104], [2.957, 2.088, 9.611], [6.405, 2.079, 3.297], [5.122, 3.616, 0.947], [1.369, 9.205, 7.146], [8.738, 3.625, 3.54], [8.122, 6.213, 8.673]]}}, "run_times": ["melt and quench on the learned potential PET-MAD-S 1.6 (with VASP's single points, to correct its pressure), 6 runs (100 to 103 atoms): 4,998 to 5,965 s each on 4 vCPUs (AMD EPYC, Intel Xeon).", "r²SCAN+rVV10 relaxation in VASP, 6 runs (100 to 103 atoms): 187 to 334 s each on 16 vCPUs (AMD EPYC, Intel Xeon).", "r²SCAN response to a field in VASP, 4 runs (100 to 103 atoms): 355 to 743 s each on 16 vCPUs (AMD EPYC, Intel Xeon).", "r²SCAN+rVV10 force constants in VASP, 4 runs (100 to 103 atoms): 350 to 766 s each on 16 vCPUs (AMD EPYC).", "r²SCAN+rVV10 elastic constants in VASP, 6 runs (100 to 103 atoms): 430 to 991 s each on 16 vCPUs (AMD EPYC, Intel Xeon).", "HSE06 levels in VASP, 4 runs (100 to 103 atoms): 115 to 145 s each on 16 vCPUs (AMD EPYC, Intel Xeon).", "r²SCAN optical spectrum in VASP, 4 runs (100 to 103 atoms): 291 to 448 s each on 16 vCPUs (AMD EPYC, Intel Xeon)."]}